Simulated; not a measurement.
{"formula": "RbRhNp2S4", "space_group": "Cmcm", "property": "plasma frequency and Fermi velocity", "method": {"name": "r²SCAN", "program": "The DFT code and BoltzTraP2 26.3.1", "known_error": "In our tests on 28 metals, its plasma frequencies missed the measured ones by 13% in the median and were mostly too high, most of all in the magnets Fe and FeSn, at 1.7 and 2.6 times the measured."}, "notes": ["BoltzTraP2 interpolated the bands from 258 irreducible k-points. The sums over the Fermi surface are at 300 K, without spin–orbit coupling. The plasma frequency is Drude's, unscreened. All electrons are taken to have one mean free path λ, which isn't calculated. Correlations that make electrons heavier are left out.", "In reality an actinide's 5f bands are much changed by spin–orbit coupling and by correlation, which are left out, so these figures are only a rough guide wherever those bands reach the Fermi level.", "These are the figures of the magnetic order that is given, and can change much with that order.", "The remaining notes are on the crystal's structure and ground state.", "A partly filled 5f shell has several states in r²SCAN, and a calculation can end in one that is up to 0.1 eV per atom above the lowest, with another gap and another ranking of the magnetic orders. In our tests, r²SCAN's volumes for metals with moments on uranium, plutonium or americium ran from 6% too small to 15% too large.", "The ground state's moments on neptunium are the spins alone, without the orbital moments that spin–orbit coupling brings. The real moments on neptunium, and their order, may be quite different, and in many such metals they vanish.", "DFT can miss strong correlation in the 5f bands of neptunium, so the real states at the Fermi level may be quite different.", "r²SCAN can give a metal moments that are too large, or that the real one lacks, and can choose the wrong order."], "caution": "The crystal's structure or ground state is in some doubt; see the notes after the results.", "values": {"plasma_frequency_eV": 1.68, "rms_fermi_velocity_1e5_m_per_s": 2.63, "resistivity_times_mean_free_path_1e-16_ohm_m2": 51.7, "lowest_plasma_frequency_eV": 0.36, "highest_plasma_frequency_eV": 2.65, "resistivity_times_mean_free_path_along_best_axis_1e-16_ohm_m2": 22.1, "resistivity_times_mean_free_path_along_worst_axis_1e-16_ohm_m2": 584, "spin_polarisation_of_current_percent": 12}, "structure": {"cell": {"a": 3.899, "b": 14.231, "c": 13.855}, "sites": [["Rb", "4c", 0, 0.1043, 0.25], ["Rh", "4c", 0, 0.8357, 0.25], ["Np", "8f", 0, 0.3656, 0.0624], ["S", "4a", 0, 0, 0], ["S", "4c", 0, 0.425, 0.25], ["S", "8f", 0, 0.2645, 0.6078]], "relaxed_in": "r²SCAN", "starting_structure": "a calculated one from the Alexandria database"}, "ground_state": {"method": "r²SCAN", "program": "dft", "energy_above_hull_meV_per_atom": 68, "magnetic_order": "ferrimagnetic", "kind_of_order_is_decided_in_this_method": false}, "notes_on_the_results": {"notes": ["The plasma frequency is 2.65 eV along a, 1.15 along c and 0.36 along b, with a root mean square of 1.68.", "The resistivity times λ is 22.1 × 10⁻¹⁶ Ω m² along a, 89.3 along c and 584 along b, with a harmonic mean of 51.7.", "The mean plasma frequency is 1.25 eV for the majority spin and 1.12 eV for the minority spin, which add in squares. In these sums the two spins have 0.29 and 0.09 states per eV and atom, with root-mean-square velocities of 2.23 and 3.66 × 10⁵ m/s. With one relaxation time, the current's spin polarisation is 12%, in favour of the majority spin.", "The remaining notes are on the crystal's structure and ground state.", "The magnetic order is undecided, since the lowest states are too close to rank with confidence."]}, "run_times": {"this_property": ["r²SCAN single point with band energies, 5 runs (16 atoms, 240 k-points, spin-polarised): from 1.8 min (bands at 258 k-points) to 6.4 min (bands at 124 k-points) on 16 vCPUs, summing to 18 min.", "BoltzTraP2, band interpolation and Boltzmann transport, 3 runs (16 atoms, 16 bands): from 2 s (50 irreducible k-points) to 3 s (258 irreducible k-points) on 4 vCPUs (AMD EPYC), summing to 7 s.", "Together these used 4.9 vCPU-hours."]}}